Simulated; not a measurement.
{"formula": "Cs2ReIBr5", "space_group": "I4mm", "property": "Bader charges", "method": {"name": "r²SCAN+rVV10, with Bader's analysis of the density", "program": "our DFT code", "known_error": "In our tests on over 100 crystals, our DFT code's and VASP's mean charges of an element differed by 0.01 e in the median, and by about 0.3 e at most, in perchlorates, where our DFT code's match a calculation with all the electrons."}, "notes": ["A Bader charge is not an oxidation state: in a salt it's usually smaller, and in an alloy it also counts how the atoms share the space.", "Our own script averages the atoms' charges, and gives any maximum of the density on a bond between two like atoms of a non-metal or metalloid to those atoms.", "The values leave out spin–orbit coupling.", "The remaining notes are on the crystal's structure and ground state.", "Without a U, the gap in r²SCAN+rVV10 of a compound with moments on an open d shell can be several times too narrow.", "With spin–orbit coupling a gap in r²SCAN+rVV10 is usually too narrow, so it needn't be nearer the real one than the gap without.", "The magnetic orders were compared without spin–orbit coupling, which is strong on Re, and can change which is lowest.", "r²SCAN+rVV10 can choose the wrong magnetic order, or give one to a crystal that really has none."], "values": {"mean_charges_e": {"Cs": 0.85, "Re": 1.41, "I": -0.42, "Br": -0.54}, "mean_basin_volumes_Å3": {"Cs": 37.0, "Re": 15.3, "I": 42.8, "Br": 36.4}}, "structure": {"cell": {"a": 7.687, "c": 10.653}, "sites": [["Cs", "4b", 0, 0.5, 0], ["Re", "2a", 0, 0, 0.2499], ["I", "2a", 0, 0, -0.0052], ["Br", "2a", 0, 0, 0.4881], ["Br", "8c", 0.2323, 0.2323, 0.2496]], "relaxed_in": "r²SCAN+rVV10", "starting_structure": "a calculated one from the Alexandria database"}, "ground_state": {"method": "r²SCAN+rVV10", "program": "our DFT code", "energy_above_hull_meV_per_atom": 7, "magnetic_order": "antiferromagnetic"}, "repeats": [{"of": "Bader's analysis", "report": ["The program critic2 divided VASP's r²SCAN+rVV10 density of our DFT code's structure among the atoms by Bader's method.", "Bader charges, in e, as each element's mean: Cs +0.85, Re +1.40, I −0.41 and Br −0.54."]}], "run_times": {"this_property": ["Our DFT code, r²SCAN+rVV10 single point with Bader charges (18 atoms, 64 k-points, spin-polarised): 44 s on 16 vCPUs (Intel Xeon)."]}}